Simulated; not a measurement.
{"formula": "CdCoTeO6", "space_group": "P-31c", "property": "magnetic ground state among collinear orders", "method": {"name": "r²SCAN+U (U = 2.3 eV on Co)", "program": "dft", "known_error": "On oxides and halides with a U in our tests, it told rightly whether a magnet has a net moment or is an antiferromagnet in 158 of 184, missed measured ordered moments by 0.3 μB on average, and gave an order to 10 of 11 that really have none. Its competing phases and elements may have used any of our builds. Put on one zero, their energies agreed within 0.13 meV per atom in nine of ten, but about one magnetic run in fifty ended in another state."}, "notes": ["The moments are spins alone, and a site's is that within a sphere whose radius is about 0.4 of its atom's shortest bond.", "The values with spin–orbit coupling rest on a further run, with no atom moved and the spins started along c. All the others leave it out.", "In our tests on oxides, the gap in r²SCAN with a U missed measured ones by 0.5 eV on average, and was about as often too wide as too narrow.", "The nearest spins form triangles, whose three spins can't all be opposed. So a non-collinear order, which this search leaves out, may be lower."], "caution": "Some of these results are doubtful; see the notes after them.", "values": {"magnetic_order": "antiferromagnetic", "kind_of_order_is_decided_in_this_method": true, "net_moment_μB_per_formula_unit": 0.0, "site_moments_μB": {"Co": [1.02, -1.02]}, "with_spin_orbit": {"sizes_of_spin_moments_μB": {"Co": 1.01}}, "without_it_on_the_same_k_points": {"sizes_of_spin_moments_μB": {"Co": 1.02}}, "list_of_orders": [{"order": "the ground state's order (spins opposed in 2/3 of the Co–Co pairs at 5.01 Å and 1/3 at 5.65 Å)", "energy_meV_per_magnetic_atom": -3.3}, {"order": "spins opposed in 2/3 of the Co–Co pairs at 5.01 Å and half at 5.65 Å", "energy_meV_per_magnetic_atom": -3.2}, {"order": "spins opposed in 2/3 of the Co–Co pairs at 5.01 Å and 2/3 at 5.65 Å", "energy_meV_per_magnetic_atom": -3.2}, {"order": "spins opposed in none of the Co–Co pairs at 5.01 Å and all at 5.65 Å", "energy_meV_per_magnetic_atom": -0.7}, {"order": "parallel spins", "energy_meV_per_magnetic_atom": 0}]}, "structure": {"cell": {"a": 5.011, "c": 9.707}, "sites": [["Cd", "2b", 0, 0, 0], ["Co", "2c", "1/3", "2/3", 0.25], ["Te", "2d", "2/3", "1/3", 0.25], ["O", "12i", 0.008, 0.37, 0.143]], "relaxed_in": "r²SCAN+U (U = 2.3 eV on Co)", "starting_structure": "a calculated one from the Alexandria database"}, "ground_state": {"method": "r²SCAN+U", "program": "dft", "energy_above_hull_meV_per_atom": 15}, "notes_on_the_results": {"notes": ["By their coarse meshes of k-points, the list's energies can be several meV off.", "Spins are opposed in 2/3 of the Co–Co pairs at 5.01 Å and in 1/3 at 5.65 Å. The spins form (100) layers 1.4 to 2.9 Å apart, two up and two down.", "This is the lowest state found from 12 collinear starts. The list's distances and energies, per Co, are from rougher runs with fewer k-points, on the structure relaxed from parallel spins. With the full k-points, and relaxed only where that promised a gain, this state lies 3.2 meV per Co below parallel spins. Relaxing this order promised next to no gain, so its structure is the one to which the parallel start relaxed. The list leaves out further states, from −0.4 up.", "The electrons with a U may settle in several states, and this is the lowest that a search found in this cell. A run that starts from free atoms' orbitals, with high parallel spins, ends instead in another insulating state with moments of 3.2 μB. That lies 156 meV per atom above the lowest state that a search of the orbitals finds, with both on a starting guess that a learned potential had relaxed and DFT hadn't."]}}